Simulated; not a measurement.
{"formula": "Ba2Cu(BO3)2", "space_group": "C2/m", "property": "band gap", "method": {"name": "HSE06, without phonons or spin–orbit coupling", "program": "dft", "known_error": "In our tests on nine magnetic oxides of copper, HSE06's gap was always wider than the measured one, by 1.4 eV on average."}, "notes": ["Whether the gap is direct is judged in the zone of the magnetic cell, which is twice as large as the crystal's primitive cell and folds its bands.", "Excitations within a partly filled d shell can absorb light far below this gap.", "The remaining notes are on the crystal's structure and ground state.", "r²SCAN can choose the wrong magnetic order, or give one to a crystal that really has none."], "caution": "The crystal's structure or ground state is in some doubt; see the notes after the results.", "values": {"band_gap_eV": 3.87, "gap_type": "indirect", "least_direct_gap_eV": 3.95, "sizes_of_the_largest_moments_within_atomic_spheres_μB": {"Cu": 0.72}}, "structure": {"cell": {"a": 10.697, "b": 5.044, "c": 6.171, "beta": 115.6}, "sites": [["Ba", "4i", 0.1944, 0, 0.6961], ["Cu", "2a", 0, 0, 0], ["B", "4i", 0.4817, 0, 0.2233], ["O", "4i", 0.3448, 0, 0.1709], ["O", "8j", 0.0562, 0.2644, 0.255]], "relaxed_in": "r²SCAN", "starting_structure": "a calculated one from the Open Quantum Materials Database"}, "ground_state": {"method": "r²SCAN", "program": "dft", "energy_above_hull_meV_per_atom": 6, "band_gap_eV": 1.79, "magnetic_order": "antiferromagnetic"}, "notes_on_the_results": {"notes": ["The remaining notes are on the crystal's structure and ground state.", "The crystal lies 6 meV per atom above another structure of this formula, one from the Materials Project in space group Pnma."]}, "run_times": {"this_property": ["HSE06 single point with band energies (22 atoms, 24 k-points, bands at 5 k-points, spin-polarised): 38 s on 16 vCPUs (AMD EPYC)."]}}